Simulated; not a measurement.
{"formula": "Sc6AgIn5", "space_group": "P2/m", "property": "electric field gradients and quadrupole couplings", "method": {"name": "r²SCAN", "program": "dft", "known_error": "In our tests on 74 crystals, none a known magnet or with a U, 83 quadrupole couplings lay typically 10% from the measured ones, but small ones can be far off, and in four salts with nearly degenerate d orbitals Fe's Mössbauer splittings were mostly 1.6 to 3 times too large."}, "notes": ["The gradients are for atoms at rest. Vzz is the tensor's principal value of largest size. A coupling is the size of eQVzz/h, for the isotope's tabulated quadrupole moment Q (Stone, IAEA, INDC(NDS)-0833, 2021). A site's number counts its element's sites in the structure's order.", "Spin–orbit coupling is left out, which can move the gradients at and beside In. In our tests it moved some heavy elements' by next to nothing, and Bi's in Bi₂Se₃ by over half.", "The gradients are those of the magnetic state, whose order, uneven filling of the orbitals or slight distortion can give a site a gradient or an asymmetry that the structure's symmetry forbids. Where it makes a site's atoms differ, the largest is given. An NQR line leaves out the hyperfine field of that order, which would split it."], "caution": "Some of these results are doubtful; see the notes after them.", "structure": {"cell": {"a": 5.097, "b": 6.814, "c": 7.85, "beta": 104.58}, "sites": [["Sc", "2i", 0, 0.2469, 0], ["Sc", "4o", 0.3562, 0.2459, 0.6716], ["Ag", "1d", 0.5, 0, 0], ["In", "1e", 0.5, 0.5, 0], ["In", "2m", 0.1434, 0, 0.33], ["In", "2n", 0.1468, 0.5, 0.3381]], "relaxed_in": "r²SCAN", "starting_structure": "a guess, made by putting other elements into a known structure and scaling its cell"}, "values": {"sites": {"Sc1": {"Vzz_1e21_V_per_m2": 0.6, "asymmetry": 0.09, "isotope": "45Sc", "quadrupole_coupling_size_MHz": 3.17, "highest_NQR_line_MHz": 0.678}, "Sc2": {"Vzz_1e21_V_per_m2": 0.72, "asymmetry": 0.64, "isotope": "45Sc", "quadrupole_coupling_size_MHz": 3.83, "highest_NQR_line_MHz": 0.785}, "Ag": {"Vzz_1e21_V_per_m2": 1.58, "asymmetry": 0.23}, "In1": {"Vzz_1e21_V_per_m2": -4.97, "asymmetry": 0.32, "Vzz_axis": "along b", "isotope": "115In", "quadrupole_coupling_size_MHz": 92.7, "highest_NQR_line_MHz": 15.3}, "In2": {"Vzz_1e21_V_per_m2": -6.99, "asymmetry": 0.74, "Vzz_axis": "at 61° to its shortest bond (to Sc)", "isotope": "115In", "quadrupole_coupling_size_MHz": 131, "highest_NQR_line_MHz": 20.8}, "In3": {"Vzz_1e21_V_per_m2": -2.5, "asymmetry": 0.39, "Vzz_axis": "at 49° to its shortest bond (to Sc)", "isotope": "115In", "quadrupole_coupling_size_MHz": 46.7, "highest_NQR_line_MHz": 7.69}}}, "ground_state": {"method": "r²SCAN", "program": "dft", "energy_above_hull_meV_per_atom": 25, "magnetic_order": "antiferromagnetic", "kind_of_order_is_decided_in_this_method": false}, "notes_on_the_results": {"notes": ["By Löwdin's projections, In1's p orbital along the axis of Vzz holds 1.04 electrons, and the two across it 0.85 each on average; In2's p orbital along the axis of Vzz holds 1.00 electrons, and the two across it 0.85 each on average; In3's p orbital along the axis of Vzz holds 0.90 electrons, and the two across it 0.82 each on average. These counts move charge from anions to cations, so they compare only between sites with like neighbours, and to about 0.03 electron. In our tests an imbalance of under 0.2 electron followed the gradient poorly.", "At Sc1, Sc2 and Ag, a coarser mesh of k-points may change the gradient by up to a quarter, or by 0.04 × 10²¹ V/m² where it is small.", "The remaining notes are on the crystal's structure and ground state.", "The crystal's relaxation began in space group Cmmm with 12 atoms in the primitive cell, and didn't keep that symmetry.", "Another structure of this formula, one from Alexandria in space group Cmmm, lies 8 meV per atom below the crystal.", "The magnetic order is undecided, since the lowest states are too close to rank with confidence. DFT often gives a metal weak moments that the real one lacks, so this one's may not be real."]}, "run_times": {"this_property": ["r²SCAN single point with electric field gradients, 2 runs (24 atoms, spin-polarised): 2.2 min (180 k-points) and 3.6 min (350 k-points) on 16 vCPUs (AMD EPYC).", "r²SCAN single point (24 atoms, 210 k-points, spin-polarised): 3.9 min on 16 vCPUs (AMD EPYC).", "Together these used 2.6 vCPU-hours."]}}